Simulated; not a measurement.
{"formula": "CaMgGe2O6", "space_group": "C2/c", "property": "point defect", "of": {"defect": "N on O's site", "site": ["O", "8f", 0.1411, 0.0286, 0.0144]}, "method": {"name": "HSE06 supercell at one k-point, with the atoms held where r²SCAN left them after a search in PBEsol, and corrected for its size", "program": "VASP 6.6.1, with our DFT code for the band gap and the permittivities, and pydefect 0.10.1 for the correction", "known_error": "Only two deep acceptors' levels were checked, which were 0.06 and 0.13 eV deeper than measured."}, "notes": ["Only the nearest neighbours are listed, so longer bonds may be left out.", "The remaining notes are on the crystal's structure and ground state.", "The gap in r²SCAN is typically 20 to 30% too narrow, by our tests."], "caution": "Some of these results are doubtful; see the notes after them.", "structure": {"cell": {"a": 10.124, "b": 8.95, "c": 5.432, "beta": 105.28}, "sites": [["Ca", "4e", 0, 0.1949, 0.25], ["Mg", "4e", 0, 0.5886, 0.25], ["Ge", "8f", 0.2156, 0.0991, 0.7727], ["O", "8f", 0.1081, 0.4089, 0.1333], ["O", "8f", 0.1355, 0.2633, 0.6591], ["O", "8f", 0.1411, 0.0286, 0.0144]], "relaxed_in": "r²SCAN", "starting_structure": "a calculated one from the Materials Cloud three-dimensional crystals database, as copied in the data set Massive Atomic Diversity"}, "values": {"host_band_gap_eV": 5.17, "stable_charges": [3, 1, 0, -1], "transition_levels": [{"charges": "+3/+1", "above_valence_band_eV": 0.79, "below_conduction_band_eV": 4.38}, {"charges": "+1/0", "above_valence_band_eV": 1.9, "below_conduction_band_eV": 3.27}, {"charges": "0/-1", "above_valence_band_eV": 2.04, "below_conduction_band_eV": 3.13}]}, "ground_state": {"method": "r²SCAN", "program": "our DFT code", "energy_above_hull_meV_per_atom": 0, "magnetic_order": "none"}, "notes_on_the_results": {"notes": ["Charges from +3 to −1 were calculated, in a supercell of 80 atoms whose images lie 10.1 Å apart. There, at one mean-value k-point, away from Γ, VASP relaxed 16 defect structures with PBEsol, and then, with r²SCAN, the best at each charge that the defect held. A relaxation stops, often at its first step in the second functional, once it is predicted to gain under 4 meV more in the first or 8 meV in the second, and that gain is counted. One that runs out of steps may have up to 50 meV left. The size correction (after Kumagai and Oba) uses a static permittivity of 8.4 to 9.5 by axis. Of three sites it is on the one that is lowest at a charge of −1, by 1.18 and 1.18 eV in PBEsol. Its other charges were started only there, and on another site its levels may differ.", "VASP then ran HSE06 on five of the defect's structures and on the perfect cell, with the atoms held. Those are the states that were stable in r²SCAN or might become so, and the hybrid hasn't tested any other charge. The valence-band top is the perfect cell's highest level, moved by r²SCAN's step from its k-point to the true top, and the gap of 5.2 eV is HSE06's by our DFT code.", "As the Fermi level rises through the gap, the defect's charge goes from +3 to +1, then 0, then −1. (+3/+1) lies 0.79 eV above the valence-band top and 4.38 eV below the conduction-band bottom. It takes more than one electron at once (negative U), and there the charge +2 lies 0.36 eV higher. (+1/0) lies 1.90 eV above the valence-band top and 3.27 eV below the conduction-band bottom. (0/−1) lies 2.04 eV above the valence-band top and 3.13 eV below the conduction-band bottom.", "Counting from the valence-band top, the study from r²SCAN's energies, in the same gap, has (+3/+1) at 0.68 eV; (+1/0) at 1.61 eV; (0/−1) at 2.11 eV.", "At a charge of −1, it has 2 Ge at 1.79 Å and 2 Ca at 2.44 to 2.55 Å, where O had 2 Ge at 1.80 Å and 2 Ca at 2.62 to 2.65 Å. At a charge of 0, with one unpaired electron and 77% of the atoms' spin on one N, it has 2 Ge at 1.86 Å and 1 Ca at 2.48 Å, where O had 2 Ge at 1.80 Å and 2 Ca at 2.62 to 2.65 Å (of which 1 Ca is now 3.03 Å away), and lies 0.3 Å off the site. At a charge of +1, it has 1 O at 1.51 Å, 2 Ge at 1.92 Å and 1 Ca at 2.53 Å, where O had 2 Ge at 1.80 Å and 2 Ca at 2.62 to 2.65 Å (of which 1 Ca is now 3.64 Å away), and lies 0.9 Å off the site, and one O atom has moved 0.7 Å towards the defect's site. At a charge of +3, it has 2 O at 1.42 to 1.48 Å, where O had 2 Ge at 1.80 Å and 2 Ca at 2.62 to 2.65 Å (of which 2 Ca are now 3.12 to 3.80 Å away and 2 Ge are now 2.02 to 2.52 Å away), and lies 1.2 Å off the site, and one Ge atom has moved 1.0 Å away from the defect's site.", "The charge 0 is stable by only 0.07 eV, which is within this method's error, so it may not be stable at all. In the study in r²SCAN, the last hole at a charge of +3 is bound hardly more deeply, if at all, than one that traps itself in the perfect crystal, which gains 0.79 eV with its self-interaction avoided. So it may belong or pass to the host, and that charge may not be stable. HSE06 often makes so wide a gap too narrow, by a few tenths of an eV or, in the widest, by over 2 eV, so levels may lie further from one edge or both than is given, and one just inside the true gap may be missed."]}, "run_times": {"this_property": ["Our DFT code, r²SCAN single point (20 atoms, 48 k-points): 13 s on 4 vCPUs (AMD EPYC).", "Our DFT code, HSE06 single point with band energies (20 atoms, 30 k-points, bands at 1 k-point): 58 s on 16 vCPUs (AMD EPYC).", "Our DFT code, r²SCAN single point with band energies (20 atoms, 90 k-points, bands at 4 k-points): 18 s on 4 vCPUs (AMD EPYC).", "Our DFT code, r²SCAN DFPT Γ-point phonons, permittivity and Born charges with their ground state (20 atoms, 48 k-points, further k-points of its own for the field's response): 53 s on 16 vCPUs (Intel Xeon).", "pydefect, finite-size charge corrections, 21 runs: 1 to 3 s each on 4 vCPUs (AMD EPYC), summing to 42 s.", "Its runs, timed or not, include those on the perfect crystal, and the semilocal search for the defect's structures."]}}